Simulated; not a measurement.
{"formula": "Sb2(SO4)3", "space_group": "P2_1/c", "property": "band gap under pressure", "method": {"name": "r²SCAN, from cells of slightly less and more volume with the shape and atoms relaxed, at 0 K", "program": "dft", "known_error": "In our tests of r²SCAN on nine mostly stiff crystals without moments, the gap's dE/d ln V was on average 1.0 eV from the measured one and its dE/dP 7 meV per GPa, though a soft crystal's error per GPa can be many times that."}, "notes": ["The slopes leave out spin–orbit coupling, which can change them.", "The remaining notes are on the crystal's structure and ground state.", "The gap in r²SCAN is typically 20 to 30% too narrow, by our tests.", "With spin–orbit coupling a gap in r²SCAN is usually too narrow, so it needn't be nearer the real one than the gap without."], "caution": "Some of these results are doubtful; see the notes after them.", "values": {"gap_slope_with_pressure_meV_per_GPa": null, "gap_slope_with_log_volume_eV": null, "least_direct_gap_slope_with_log_volume_eV": null, "hydrostatic_bulk_modulus_GPa": 26.5}, "structure": {"cell": {"a": 13.169, "b": 4.822, "c": 17.804, "beta": 126.43}, "sites": [["Sb", "4e", 0.1223, 0.1969, 0.4429], ["Sb", "4e", 0.3487, 0.0552, 0.7793], ["S", "4e", 0.1625, 0.6297, 0.6091], ["S", "4e", 0.1779, 0.6759, 0.3306], ["S", "4e", 0.4419, 0.0574, 0.6123], ["O", "4e", 0.0524, 0.5058, 0.5981], ["O", "4e", 0.0948, 0.5537, 0.2387], ["O", "4e", 0.1551, 0.5606, 0.3989], ["O", "4e", 0.1361, 0.5912, 0.0705], ["O", "4e", 0.1702, 0.5248, 0.8338], ["O", "4e", 0.2072, 0.057, 0.0666], ["O", "4e", 0.2712, 0.641, 0.7112], ["O", "4e", 0.3128, 0.5882, 0.3714], ["O", "4e", 0.3184, 0.0663, 0.5193], ["O", "4e", 0.4339, 0.5474, 0.1851], ["O", "4e", 0.4701, 0.1115, 0.3938], ["O", "4e", 0.4849, 0.1422, 0.1313]], "relaxed_in": "r²SCAN", "starting_structure": "a calculated one from the Open Quantum Materials Database"}, "ground_state": {"method": "r²SCAN", "program": "dft", "energy_above_hull_meV_per_atom": 0, "band_gap_eV": 4.72, "band_gap_with_spin_orbit_eV": 4.61, "magnetic_order": "none"}, "notes_on_the_results": {"notes": ["With 2% less and more volume (steps of 0.02 in ln V), and the shape and atoms relaxed, the pressure changes by +0.59 and −0.47 GPa, which is a bulk modulus of 26.5 GPa. Each 1% of volume changes a by 0.29%, b by 0.43% and c by 0.27%, and the angles too.", "The r²SCAN gap changes by +23 meV when squeezed and by −12 meV when stretched. Those make no single slope. The squeezed side alone gives a dE/d ln V of −1.17 eV and the stretched side −0.58, and neither counts as a result.", "The least direct gap changes by +80 meV when squeezed and by −63 meV when stretched. Those make no single slope. The squeezed side alone gives a dE/d ln V of −3.99 eV and the stretched side −3.14, and neither counts as a result.", "The remaining notes are on the crystal's structure and ground state.", "The ground state's band edges weren't searched for again with spin–orbit coupling, so its gap with that may be too wide."]}, "run_times": {"this_property": ["r²SCAN relaxation in a fixed cell, 9 runs (68 atoms, 48 k-points): from 90 s (7 steps) to 3.2 min (11 steps) on 16 vCPUs (AMD EPYC), summing to 19 min.", "r²SCAN single point with band energies, 3 runs (68 atoms, 12 k-points): from 36 s (bands at 38 k-points) to 38 s (bands at 39 k-points) on 16 vCPUs (AMD EPYC), summing to 1.9 min.", "Together these used 5.5 vCPU-hours."]}}